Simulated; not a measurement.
{"formula": "La11Y5O24", "space_group": "C2", "property": "Seebeck coefficient against doping and temperature", "of": {"carriers": "holes"}, "method": {"name": "Boltzmann equation at a constant relaxation time, on r²SCAN's bands with spin–orbit coupling", "program": "The DFT code and BoltzTraP2 26.3.1", "known_error": "In our only tests with gaps over 1 eV in r²SCAN, on three oxides and TiCoSb, whose gaps reach 2.2 eV, it fell short of all 14 measured coefficients, typically by a third."}, "notes": ["BoltzTraP2 interpolated the bands from 123 k-points that symmetry leaves distinct, and misses further points near the edges by about 1 meV.", "Each mass is that of one parabolic band with as many holes and the same conductivity or Seebeck coefficient.", "The values without an axis are for grains of all orientations side by side. In so low a symmetry the axes are the conductivity's principal ones, which are found anew at each doping and temperature.", "While one sign of carrier conducts, the coefficient depends on how the relaxation time changes with energy, and not on its length. The second set of values has scattering in proportion to the density of states, which in doped crystals missed measurements by more, nearly always falling short, and sometimes had the wrong sign.", "Doping only moves the Fermi level in the static crystal's bands, which is crude at 10²¹ per cm³. Phonon drag and polarons are left out, and whether the crystal can be so doped or so heated isn't calculated.", "The remaining notes are on the crystal's structure and ground state.", "The gap in r²SCAN is typically 20 to 30% too narrow, by our tests."], "caution": "Some of these results are doubtful; see the notes after them.", "values": {"net_doping_per_cm3": [1e+18, 1e+19, 1e+20, 1e+21], "seebeck_coefficient_microvolt_per_K": {"300 K": [570, 374, 192, 63], "600 K": [697, 499, 305, 130], "900 K": [772, 574, 377, 190]}, "seebeck_coefficient_with_scattering_by_density_of_states_microvolt_per_K": {"300 K": [489, 292, 109, -28], "600 K": [614, 416, 220, 39], "900 K": [689, 491, 293, 101]}, "seebeck_coefficient_by_axis_microvolt_per_K": {"best conducting": {"300 K": [562, 365, 181, 65], "600 K": [690, 492, 297, 127], "900 K": [770, 572, 375, 191]}, "second": {"300 K": [576, 379, 198, 55], "600 K": [699, 501, 306, 128], "900 K": [770, 572, 375, 186]}, "third": {"300 K": [577, 381, 201, 68], "600 K": [705, 507, 312, 135], "900 K": [777, 578, 381, 193]}}, "conductivity_over_relaxation_time_1e18_per_ohm_m_s": {"300 K": [0.011, 0.11, 0.96, 4.8], "600 K": [0.0044, 0.044, 0.42, 2.8], "900 K": [0.0023, 0.023, 0.22, 1.8]}, "conductivity_over_relaxation_time_by_axis_1e18_per_ohm_m_s": {"best conducting": {"300 K": [0.013, 0.13, 1.1, 5.0], "600 K": [0.0049, 0.049, 0.46, 3.0], "900 K": [0.0025, 0.025, 0.24, 1.9]}, "second": {"300 K": [0.011, 0.11, 0.94, 4.8], "600 K": [0.0044, 0.044, 0.42, 2.9], "900 K": [0.0023, 0.023, 0.22, 1.8]}, "third": {"300 K": [0.0093, 0.092, 0.81, 4.5], "600 K": [0.004, 0.039, 0.38, 2.6], "900 K": [0.0021, 0.021, 0.2, 1.7]}}, "fermi_level_below_the_valence_band_top_eV": {"300 K": [-0.11, -0.05, 0.02, 0.11], "600 K": [-0.31, -0.19, -0.07, 0.06], "900 K": [-0.55, -0.37, -0.19, 0.0]}, "conductivity_mass_in_electron_masses": {"300 K": [2.5, 2.6, 2.9, 5.9], "600 K": [6.4, 6.4, 6.7, 10], "900 K": [12, 12, 13, 16]}, "seebeck_mass_in_electron_masses": {"300 K": [1.8, 1.8, 1.9, 2.1], "600 K": [2.4, 2.4, 2.5, 2.5], "900 K": [2.9, 2.9, 2.9, 2.9]}, "highest_power_factor_over_relaxation_time_1e10_W_per_m_K2_s": {"300 K": 3.7, "600 K": 5.5, "900 K": 6.5}, "doping_at_that_power_factor_per_cm3": {"300 K": 2e+20, "600 K": 4e+20, "900 K": 1e+21}, "seebeck_coefficient_at_that_power_factor_microvolt_per_K": {"300 K": 156, "600 K": 187, "900 K": 190}, "gap_of_these_bands_eV": 3.55}, "structure": {"cell": {"a": 15.718, "b": 11.13, "c": 11.132, "beta": 134.73}, "sites": [["La", "2a", 0, 0, 0], ["La", "2a", 0, 0.4984, 0], ["La", "2b", 0, 0.937, 0.5], ["La", "4c", 0.2164, 0.4661, 0.4687], ["La", "4c", 0.22, 0.9683, 0.9707], ["La", "4c", 0.2474, 0.7151, 0.7157], ["La", "4c", 0.2494, 0.2198, 0.779], ["Y", "2b", 0, 0.4321, 0.5], ["Y", "4c", 0.0005, 0.2191, 0.7487], ["Y", "4c", 0.0018, 0.7154, 0.7498], ["O", "4c", 0.0895, 0.5838, 0.4798], ["O", "4c", 0.0953, 0.8442, 0.9792], ["O", "4c", 0.0965, 0.0921, 0.7115], ["O", "4c", 0.0962, 0.3439, 0.2123], ["O", "4c", 0.1237, 0.3587, 0.7713], ["O", "4c", 0.1267, 0.0831, 0.2828], ["O", "4c", 0.1263, 0.8492, 0.4712], ["O", "4c", 0.1269, 0.5836, 0.974], ["O", "4c", 0.1284, 0.3151, 0.5094], ["O", "4c", 0.1344, 0.1244, 0.0101], ["O", "4c", 0.1348, 0.6225, 0.2612], ["O", "4c", 0.1353, 0.8141, 0.7584]], "relaxed_in": "r²SCAN", "starting_structure": "a guess, made by putting other elements into another crystal's structure, and relaxing or resizing it with learned potentials"}, "ground_state": {"method": "r²SCAN", "program": "dft", "energy_above_hull_meV_per_atom": 26, "magnetic_order": "none"}, "notes_on_the_results": {"notes": ["The bands have a gap of 3.55 eV, against a gap of 3.56 eV without spin–orbit coupling. r²SCAN puts empty f bands too low and filled ones too high, so these results would be unreliable if the narrow f bands of La lay near a band edge, which this calculation doesn't tell.", "Within 0.3 eV of their top, the valence bands have maxima at the zone-boundary point k = (1, 0, 0) (one valley), at the zone-boundary point k = (1, 0, 0) (one valley, in one spin–orbit branch, 0.14 eV lower), at the zone-boundary point k = (0, 0, 0.5) (one valley, 0.15 eV lower), at the zone-boundary point k = (1, 0, −0.5) (one valley, in one spin–orbit branch, 0.16 eV lower) and further off at other points. Here k is in the reciprocal axes of the conventional cell. Valleys with a barrier of under 15 meV between them count as one. Where the coupling parts the spins, a valley that is named for a point may lie beside it.", "The highest power factor is sought among the dopings of 10¹⁷ to 10²¹ per cm³ that give the coefficient the carriers' own sign, and leave the Fermi level within 0.5 eV of the gap. At 900 K it is still rising at one of those limits."]}, "run_times": {"this_property": ["r²SCAN+SOC single point with band energies, 4 runs (40 atoms, 16 k-points): from 75 s (bands at 5 k-points) to 8.8 min (bands at 67 k-points) on 16 vCPUs, summing to 17 min.", "BoltzTraP2, band interpolation and Boltzmann transport (40 atoms, 78 bands, 123 irreducible k-points): 8 s on 4 vCPUs (AMD EPYC).", "BoltzTraP2, band interpolation and search for valleys (40 atoms, 78 bands, 123 irreducible k-points): 3 s on 4 vCPUs (AMD EPYC).", "Together these used 4.7 vCPU-hours."]}}